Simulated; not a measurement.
{"formula": "Mo5As4", "space_group": "I4/m", "property": "electron–phonon coupling and superconductivity", "method": {"name": "Harmonic phonons and their coupling to the electrons by linear response in r²SCAN, without spin–orbit coupling, and then the isotropic Eliashberg equations, with an assumed μ* of 0.13, the conventional value (arXiv:cond-mat/9604124), which we take at the phonons' root mean square energy", "program": "dft", "known_error": "In our tests on 39 superconductors it gave 0.3 to 5.5 times the measured transition temperature, and typically 1.3 times, on 20 its λ was typically 1.5 times the value inferred from experiment, and a few metals that hardly superconduct, or don't, got transitions of up to 12 K."}, "notes": ["The mesh of phonons stands for a supercell 17 Å wide. The electrons' smearing of 0.4 eV, with which the phonons were calculated, can hide a weak charge-density wave. For the sums over the Fermi surface, the phonons and their coupling were interpolated onto a much denser mesh.", "Our own script gets the gap at 0 K, which is Δ and not 2Δ, from the isotropic transition by Mitrović's fit, the coherence length from that gap, and the penetration depth from λ and the plasma energy, as means over directions for a crystal without defects."], "caution": "Some of these results are doubtful; see the notes after them.", "structure": {"cell": {"a": 9.619, "c": 3.296}, "sites": [["Mo", "2a", 0, 0, 0], ["Mo", "8h", 0.2989, 0.38, 0], ["As", "8h", 0.0579, 0.2847, 0]], "relaxed_in": "r²SCAN", "starting_structure": "a calculated one from the Materials Project"}, "values": {"electron_phonon_coupling_lambda": 0.43, "lambda_by_the_element_that_moves": {"Mo": 0.25, "As": 0.18}, "three_lowest_branches_share_of_lambda_percent": 24, "most_strongly_coupled_share_of_the_zone_that_gives_half_of_lambda_percent": 42, "superconducting_temperature_K": 0.59, "superconducting_temperature_at_other_mu_star_K": {"0.10": 1.3, "0.16": 0.22}, "superconducting_temperature_anisotropic_K": 0.99, "superconducting_temperature_by_mcmillans_formula_K": 0.67, "superconducting_temperature_by_allen_and_dynes_formula_K": 0.68, "superconducting_gap_meV": 0.09, "london_penetration_depth_nm": 70, "coherence_length_nm": 690, "sommerfeld_coefficient_with_phonon_enhancement_mJ_per_K2_per_mol_of_formula_units": 12, "states_of_both_spins_at_fermi_level_per_eV_per_atom": 0.41, "plasma_energy_eV": 3.4, "root_mean_square_fermi_speed_1e6_m_per_s": 0.42, "coupling_weighted_logarithmic_mean_phonon_energy_meV": 20, "coupling_weighted_root_mean_square_phonon_energy_meV": 22, "lambda_times_mean_square_phonon_energy_meV2": 210, "phonon_energy_below_which_half_of_lambda_lies_meV": 20, "highest_phonon_energy_meV": 40}, "ground_state": {"method": "r²SCAN", "program": "dft", "energy_above_hull_meV_per_atom": 0, "magnetic_order": "none"}, "notes_on_the_results": {"notes": ["The anisotropic transition temperature is from equations that let the gap vary over the Fermi surface, and follow the density of states away from the Fermi level. At a quarter of that temperature, the middle 90% of the states at the Fermi level have gaps of 0.069 to 0.202 meV, a spread of 107% of their mean. With a transition under 1 K, that spread is unsure, and isn't among the values.", "With an eighth of the points on the mesh for the Fermi surface, λ comes out within 1%, and the transition within 0.1 K. The full mesh's density of states is within 3% of the converged one. The phonons' own mesh wasn't refined.", "The remaining notes are on the crystal's structure and ground state.", "Learned potentials relaxed some other structures of this formula and put them higher, and DFT didn't calculate them, so one may still be lower."]}, "run_times": {"this_property": ["r²SCAN single point, 2 runs (9 atoms): 3 s (81 k-points) and 40 s (625 k-points) on 4 vCPUs.", "r²SCAN relaxation (9 atoms, 324 k-points, 4 steps): 13 s on 4 vCPUs (AMD EPYC 9R45).", "r²SCAN DFPT electron–phonon coupling with its ground state, Boltzmann resistivity and Eliashberg equations (9 atoms, 192 k-points, 24-point q-mesh, 3,000-point fine k- and q-mesh): 13 min on 60 vCPUs (Intel Xeon).", "Together these used 13 vCPU-hours."]}}